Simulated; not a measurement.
{"formula": "KSrMnBr5", "space_group": "C2/c", "property": "magnetic ground state among collinear orders", "method": {"name": "r²SCAN+U+rVV10 (U = 1.7 eV on Mn)", "program": "dft", "known_error": "On oxides and halides with a U in our tests, it told rightly whether a magnet has a net moment or is an antiferromagnet in 158 of 184, missed measured ordered moments by 0.3 μB on average, and gave an order to 10 of 11 that really have none. Its competing phases and elements may have used any of our builds. Put on one zero, their energies agreed within 0.13 meV per atom in nine of ten, but about one magnetic run in fifty ended in another state."}, "notes": ["The moments are spins alone, and a site's is that within a sphere whose radius is about 0.4 of its atom's shortest bond.", "In our tests on five chlorides and bromides, the gap in r²SCAN with a U was up to 1.5 eV too narrow."], "caution": "Some of these results are doubtful; see the notes after them.", "values": {"magnetic_order": "ferromagnetic", "kind_of_order_is_decided_in_this_method": false, "net_moment_μB_per_formula_unit": 5.0, "magnetisation_T": 0.2, "site_moments_μB": {"Mn": 4.43}, "list_of_orders": [{"order": "spins opposed in all of the Mn–Mn pairs at 5.80 Å and none at 6.95 Å", "energy_meV_per_magnetic_atom": -0.3}, {"order": "spins opposed in half of the Mn–Mn pairs at 5.80 Å and half at 6.95 Å", "energy_meV_per_magnetic_atom": -0.2}, {"order": "spins opposed in none of the Mn–Mn pairs at 5.80 Å and all at 6.95 Å", "energy_meV_per_magnetic_atom": -0.2}, {"order": "spins opposed in half of the Mn–Mn pairs at 5.80 Å and none at 6.95 Å", "energy_meV_per_magnetic_atom": -0.2}, {"order": "parallel spins", "energy_meV_per_magnetic_atom": 0}]}, "structure": {"cell": {"a": 9.45, "b": 12.79, "c": 10.339, "beta": 112.25}, "sites": [["K", "4e", 0, 0.3571, 0.25], ["Sr", "4a", 0, 0, 0], ["Mn", "4e", 0, 0.6817, 0.25], ["Br", "4e", 0, 0.1075, 0.25], ["Br", "8f", 0.1387, 0.2075, 0.6361], ["Br", "8f", 0.1678, 0.4344, 0.9466]], "relaxed_in": "r²SCAN+U+rVV10 (U = 1.7 eV on Mn)", "starting_structure": "a calculated one from the Alexandria database"}, "ground_state": {"method": "r²SCAN+U+rVV10", "program": "dft", "energy_above_hull_meV_per_atom": 80}, "notes_on_the_results": {"notes": ["By their coarse meshes of k-points, the list's energies can be several meV off.", "The lowest orders that were compared lie within 1 meV per magnetic atom of each other, so in this method the crystal would order only below about 10 K, if at all, unless other pairs of spins couple more strongly.", "The magnetic order is undecided, since the lowest states are too close to rank with confidence. One of them has opposed spins and no net moment, and the values are for another.", "No state is clearly lower than this one, of those found from nine collinear starts. The list's distances and energies, per Mn, are from rougher runs with fewer k-points, on the structure relaxed from parallel spins. With the two compared states relaxed and with the full k-points, the lowest of them lies 0.1 meV per Mn below this state, which is too little to count. The gap depends on the order: in r²SCAN+U+rVV10 and on the same k-points, another state, with opposed spins and no net moment, has a gap that is 0.26 eV wider. The list leaves out further states, from −0.2 up."]}}